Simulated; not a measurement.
{"formula": "CuSCN", "space_group": "R3m", "property": "point defect", "of": {"defect": "As on S's site"}, "method": {"name": "HSE06 supercell at one k-point, with the atoms held where r²SCAN left them after a search in PBEsol, and corrected for its size", "program": "VASP 6.6.1, with our DFT code for the band gap and the permittivities, and pydefect 0.10.1 for the correction", "known_error": "Only two deep acceptors' levels were checked, which were 0.06 and 0.13 eV deeper than measured."}, "notes": ["Charges from +3 to −1 were calculated, in a supercell of 48 atoms whose images lie 9.6 Å apart. There, at one mean-value k-point, away from Γ, VASP relaxed 14 defect structures with PBEsol, and then, with r²SCAN, the best at each charge that the defect held. A relaxation stops, often at its first step in the second functional, once it is predicted to gain under 4 meV more in the first or 8 meV in the second, and that gain is counted. One that runs out of steps may have up to 50 meV left. The size correction (after Kumagai and Oba) uses a static permittivity of 4.8 to 6.4 by axis.", "Each charge's spin was chosen at a k-point that splits degenerate levels, and in PBEsol unless another came close there, so a higher one may be the true one. Only the nearest neighbours are listed, so longer bonds may be left out.", "The remaining notes are on the crystal's structure and ground state.", "r²SCAN puts Cu's and Ag's filled d levels too high, so such a compound's gap is typically 0.6 to 1.1 eV too narrow, and can close."], "caution": "Some of these results are doubtful; see the notes after them.", "values": {"host_band_gap_eV": 3.42, "stable_charges": [0, -1], "further_charges_may_be_stable": true, "transition_levels": [{"charges": "0/-1", "above_valence_band_eV": 1.15, "below_conduction_band_eV": 2.27}]}, "structure": {"cell": {"a": 3.788, "c": 16.377}, "sites": [["Cu", "3a", 0, 0, 0], ["C", "3a", 0, 0, 0.1862], ["N", "3a", 0, 0, 0.115], ["S", "3a", 0, 0, 0.2876]], "relaxed_in": "r²SCAN", "starting_structure": "a calculated one from the Materials Project"}, "ground_state": {"method": "r²SCAN", "program": "our DFT code", "energy_above_hull_meV_per_atom": 286, "magnetic_order": "none"}, "notes_on_the_results": {"notes": ["VASP then ran HSE06 on three of the defect's structures and on the perfect cell, with the atoms held. Those are the states that were stable in r²SCAN or might become so, and the hybrid hasn't tested any other charge. The valence-band top is the perfect cell's highest level, moved by r²SCAN's step from its k-point to the true top, and the gap of 3.4 eV is HSE06's by our DFT code.", "A charge of +1 isn't counted, since its last carriers may belong to the host, and stay near the defect only in so small a cell. But it may be a real state of the defect.", "As the Fermi level rises through the gap, the defect's charge seems to go from +1 to 0, then −1. (+1/0) isn't settled, and came out 0.10 eV above the valence-band top and 3.33 eV below the conduction-band bottom. (0/−1) lies 1.15 eV above the valence-band top and 2.27 eV below the conduction-band bottom.", "Counting from the valence-band top, the study from r²SCAN's energies, in the same gap, has (0/−1) at 1.24 eV.", "At a charge of −1, it has 1 C at 1.86 Å and 3 Cu at 2.31 to 2.33 Å, where S had 1 C at 1.66 Å and 3 Cu at 2.31 Å. At a charge of 0, with one unpaired electron and 53% of the atoms' spin on one As and two Cu, it has 1 C at 1.85 Å and 3 Cu at 2.33 Å, where S had 1 C at 1.66 Å and 3 Cu at 2.31 Å. At a charge of +1, with two unpaired electrons and 53% of the atoms' spin on one As and three Cu, it has 1 C at 1.87 Å and 3 Cu at 2.33 to 2.36 Å, where S had 1 C at 1.66 Å and 3 Cu at 2.31 Å.", "HSE06 often makes so wide a gap too narrow, by a few tenths of an eV or, in the widest, by over 2 eV, so levels may lie further from one edge or both than is given, and one just inside the true gap may be missed."]}, "run_times": {"this_property": ["Our DFT code, r²SCAN single point (4 atoms, 196 k-points): 5 s on 4 vCPUs (Intel Xeon Platinum 8259CL).", "Our DFT code, HSE06 single point with band energies (4 atoms, 196 k-points, bands at 1 k-point): 9 s on 16 vCPUs (AMD EPYC).", "Our DFT code, r²SCAN single point with band energies (4 atoms, 320 k-points, bands at 4 k-points): 3 s on 4 vCPUs (Intel Xeon 6975P-C).", "Our DFT code, r²SCAN DFPT Γ-point phonons, permittivity and Born charges with their ground state (4 atoms, 196 k-points, further k-points of its own for the field's response): 38 s on 4 vCPUs (Intel Xeon Platinum 8259CL).", "pydefect, finite-size charge corrections, 22 runs: 2 to 5 s each on 4 vCPUs, summing to 59 s.", "Its runs, timed or not, include those on the perfect crystal, and the semilocal search for the defect's structures."]}}